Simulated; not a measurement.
{"formula": "CaCO3", "space_group": "Pnma", "property": "Bader charges", "method": {"name": "r²SCAN, with Bader's analysis of the density", "program": "our DFT code", "known_error": "In our tests on over 100 crystals, our DFT code's and VASP's mean charges of an element differed by 0.01 e in the median, and by about 0.3 e at most, in perchlorates, where our DFT code's match a calculation with all the electrons."}, "notes": ["A Bader charge is not an oxidation state: in a salt it's usually smaller, and in an alloy it also counts how the atoms share the space.", "Our own script averages the atoms' charges, and gives any maximum of the density on a bond between two like atoms of a non-metal or metalloid to those atoms.", "The remaining notes are on the crystal's structure and ground state.", "A crystal with this formula and space group has been made, but this one began from another, predicted structure, and needn't have the same arrangement of atoms.", "The gap in r²SCAN is typically 20 to 30% too narrow, by our tests."], "values": {"mean_charges_e": {"Ca": 1.67, "C": 2.38, "O": -1.35}, "mean_basin_volumes_Å3": {"Ca": 12.0, "C": 3.1, "O": 15.7}}, "structure": {"cell": {"a": 6.592, "b": 8.487, "c": 4.436}, "sites": [["Ca", "4a", 0, 0, 0], ["C", "4c", 0.1324, 0.25, 0.4756], ["O", "4c", 0.0357, 0.25, 0.2258], ["O", "8d", 0.181, 0.1178, 0.5993]], "relaxed_in": "r²SCAN", "starting_structure": "a calculated one from the Materials Project"}, "ground_state": {"method": "r²SCAN", "program": "our DFT code", "energy_above_hull_meV_per_atom": 13, "magnetic_order": "none"}, "notes_on_the_results": {"notes": ["The remaining notes are on the crystal's structure and ground state.", "The crystal lies 13 meV per atom above another structure of this formula, a measured one (COD 9000965) in space group R-3c."]}, "run_times": {"this_property": ["Our DFT code, r²SCAN single point with Bader charges (20 atoms, 144 k-points): 12 s on 4 vCPUs (AMD EPYC)."]}}